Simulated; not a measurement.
{"formula": "V2Ru3Ir3", "space_group": "P-6m2", "property": "electric field gradients and quadrupole couplings", "method": {"name": "r²SCAN", "program": "dft", "known_error": "These runs use's own PAW data, which differ from the ground state's."}, "notes": ["The gradients are for atoms at rest. Vzz is the tensor's principal value of largest size. A coupling is the size of eQVzz/h, for the isotope's tabulated quadrupole moment Q (Stone, IAEA, INDC(NDS)-0833, 2021). A site's number counts its element's sites in the structure's order.", "Spin–orbit coupling is left out, which can move the gradients at and beside Ir. In our tests it moved some heavy elements' by next to nothing, and Bi's in Bi₂Se₃ by over half."], "caution": "Some of these results are doubtful; see the notes after them.", "values": {"sites": {"V1": {"Vzz_1e21_V_per_m2": -1.33, "asymmetry": 0.0, "isotope": "51V", "quadrupole_coupling_size_MHz": 1.68, "highest_NQR_line_MHz": 0.36}, "V2": {"Vzz_1e21_V_per_m2": -2.22, "asymmetry": 0.0, "isotope": "51V", "quadrupole_coupling_size_MHz": 2.79, "highest_NQR_line_MHz": 0.598}, "Ru": {"Vzz_1e21_V_per_m2": -2.98, "asymmetry": 0.2, "isotope": "101Ru", "quadrupole_coupling_size_MHz": 33.1, "highest_NQR_line_MHz": 9.86}, "Ir": {"Vzz_1e21_V_per_m2": -4.21, "asymmetry": 0.2, "Vzz_axis": "along c", "isotope": "191Ir", "quadrupole_coupling_size_MHz": 83.0, "highest_NQR_line_MHz": 41.8}}}, "structure": {"cell": {"a": 5.413, "c": 4.287}, "sites": [["V", "1a", 0, 0, 0], ["V", "1d", "1/3", "2/3", 0.5], ["Ru", "3j", 0.4972, 0.5028, 0], ["Ir", "3k", 0.8346, 0.1654, 0.5]], "relaxed_in": "r²SCAN", "starting_structure": "a calculated one from the Open Quantum Materials Database"}, "ground_state": {"method": "r²SCAN", "program": "dft", "energy_above_hull_meV_per_atom": 20, "magnetic_order": "none"}, "notes_on_the_results": {"notes": ["By Löwdin's projections in the DFT code, Ir's d orbitals hold 7.86 electrons, and dxy + dx²−y² − (dxz + dyz)/2 − dz² is −0.02, with z along the axis of Vzz. These counts move charge from anions to cations, so they compare only between sites with like neighbours, and to about 0.03 electron. A positive imbalance makes Vzz more positive, but uneven p orbitals, which aren't counted, often outweigh it.", "The gradient at Ir is less sure than the known error says.", "At V1, V2 and Ru, a coarser mesh of k-points may change the gradient by up to a quarter, or by 0.04 × 10²¹ V/m² where it is small.", "The remaining notes are on the crystal's structure and ground state.", "Another structure of this formula, one from OQMD in space group Pm, lies 17 meV per atom below the crystal."]}, "run_times": {"this_property": ["r²SCAN single point with electric field gradients (8 atoms, 4,275 k-points): 45 s on 4 vCPUs (Intel Xeon).", "r²SCAN single point with electric field gradients on a coarser k-mesh as a check (8 atoms, 2,160 k-points): 72 s on 4 vCPUs (Intel Xeon).", "r²SCAN single point (8 atoms, 972 k-points): 56 s on 4 vCPUs (Intel Xeon).", "Together these used 12 vCPU-minutes."]}}